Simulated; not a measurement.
{"formula": "V2CoIr", "space_group": "P4/mmm", "property": "optical response and colour of a metal", "method": {"name": "r²SCAN", "program": "dft", "known_error": "In our tests on 21 metals, its reflectance near 633 nm missed the measured one by 4 percentage points in the median, but by 19 to 28 in copper, TiN and AuAl₂, and in an earlier test by 38 in VN."}, "notes": ["The spectrum is that of independent particles, without local fields or spin–orbit coupling. The free electrons' damping isn't calculated, but taken as 0.1 eV. The transitions between bands are smeared by 0.1 eV, and their lifetimes, which would smooth peaks and dips, are left out.", "A reflectance is a flat surface's at normal incidence, and the colour is that of its mirror reflection in daylight. They and ε are means over polarisations. The film is free-standing and has that mean ε, and the sunlight is AM1.5G. The sphere is far smaller than the wavelength, and a value for a range is a mean over photon energy.", "These are the figures of the magnetic order that is given, and can change much with that order. The plasma energy and colour can be far off if the moments are false.", "The lowest plasmon is taken as the first energy at which ε₁ rises through zero with an ε₂ under 2, or under 5 if that zero is sharp. The strongest peak of energy loss can lie far higher. Over 8 eV ε₁ often grazes zero, so the plasmon can be many eV wide, and another zero could have counted. Its energy hasn't been tested against measurement.", "The remaining notes are on the crystal's structure and ground state.", "r²SCAN puts the magnetic metals Cr, Fe and Co too low in energy beside many of their compounds, so one that has been made can seem unstable, most of all where that element is among its competing phases.", "r²SCAN can give a metal moments that are too large, or that the real one lacks, and can choose the wrong order."], "structure": {"cell": {"a": 3.775, "c": 3.563}, "sites": [["V", "2e", 0, 0.5, 0.5], ["Co", "1a", 0, 0, 0], ["Ir", "1c", 0.5, 0.5, 0]], "relaxed_in": "r²SCAN", "starting_structure": "a calculated one from the Alexandria database"}, "values": {"unscreened_plasma_energy_of_free_electrons_eV": 5.55, "least_unscreened_plasma_energy_over_polarisations_eV": 4.26, "polarisation_of_plasmon_and_onset": "across c", "lowest_plasmon_eV": 12.27, "interband_onset_eV": null, "reflectance_percent": {"450 nm": 64, "550 nm": 65, "633 nm": 66, "650 nm": 66}, "permittivity_at_633_nm": {"ε1": -0.09, "ε2": 46}, "interband_ε2": {"0.5 eV": 46, "0.75 eV": 33, "1 eV": 32, "1.25 eV": 40, "1.5 eV": 41, "2 eV": 44, "3 eV": 25, "5 eV": 8.6}, "plasmonic_quality_−ε1/ε2_at_633_nm": 0.0, "colour_CIELAB": {"L*": 85, "a*": 0, "b*": 1, "C*": 1}, "sunlight_absorbed_by_an_opaque_piece_percent": 35, "daylight_through_a_10_nm_film_percent": 10, "width_of_hyperbolic_range_eV": 0.0, "absorption_of_a_small_sphere_in_water_um2_per_um3": {"400 to 700 nm": 8.1, "700 to 1350 nm": 3.3}, "mean_interband_ε2_from_800_to_2500_nm": 37}, "ground_state": {"method": "r²SCAN", "program": "dft", "energy_above_hull_meV_per_atom": 119, "magnetic_order": "antiferromagnetic"}, "notes_on_the_results": {"notes": ["The free electrons' plasma energy is 5.55 eV (6.1 across c and 4.3 along c). The plasmon is given for light polarised across c, where the crystal conducts best. That polarisation's ε₁ first rises through zero at 1.02 eV, but with an ε₂ of 28 that is too damped to count as a plasmon. The lowest zero that is sharp, or has little loss, is the plasmon at 12.27 eV.", "Up to 8 eV, the mean ε₂ of the transitions between bands has a local peak of 47 at 1.9 eV. For light polarised across c, the ε₂ of the transitions between bands is already over 1 at 0.3 eV, the lowest energy that is looked at, so no onset is given. A clear window, in which it stays under 1 just above the plasmon, is looked for only where the plasmon lies under 5 eV.", "At 633 nm, by axis, ε is 0.58 + 49i across c and −1.4 + 39i along c. Depending on the polarisation, it reflects 67% across c and 65% along c, a contrast of 2 points.", "The absorption of a small sphere of it in water has no strong, clear peak between 0.5 and 5 eV, but rises to 52 μm² per μm³ by 5 eV. The sphere's plasmon needs ε₁ near −3.5 and a small ε₂.", "From 0.76 eV to 1.02 eV, ε₁ is negative for one polarisation and positive for another. But to count as hyperbolic it has to be larger in size than ε₂ in both, and no such range is 0.05 eV wide. Within that stretch it comes nearest at 0.95 eV, where ε is −8.3 + 26i across c and 14 + 49i along c."]}, "run_times": {"this_property": ["r²SCAN single point with independent-particle optics (8 atoms, 2,028 k-points, 1,014-point k-mesh for the optics, 137 bands, k·p interpolation between the k-points, spin-polarised): 54 s on 16 vCPUs (AMD EPYC)."]}}